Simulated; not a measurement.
{"formula": "Ga2O3", "space_group": "C2/m", "property": "relaxed structure and ground state", "method": {"name": "PBE0", "program": "dft", "in_general": "The crystal is relaxed with density functional theory in a plane-wave PAW code, using PBE0, a hybrid functional with a quarter of exact exchange, with spin. DFT starts from a learned potential's guess (PET-MAD or PET-OMat) where that lies near the starting structure, and from the starting structure too where the guess goes far. A few collinear magnetic orders are tried wherever a moment survives, and the relaxation keeps the starting symmetry unless such an order lowers it. All this is at 0 K, for perfectly ordered crystals, without zero-point energy, spin–orbit coupling, a Hubbard U or long-range dispersion forces. Here r²SCAN relaxes each crystal first and searches its magnetic orders. PBE0 then relaxes it again on a coarser k-mesh, and its energy is corrected to the usual mesh by the change that r²SCAN shows between the two. In HSE06, where we tested it, that leaves an error of about 2 meV per atom in an insulator, and up to 20 in a metal. Where both functionals give a crystal no moments and a gap of over 0.15 eV, and r²SCAN shows that the coarser mesh displaces its structure, that is corrected in the same way."}, "structure": {"cell": {"a": 12.273, "b": 3.041, "c": 5.807, "beta": 103.82}, "sites": [["Ga", "4i", 0.0902, 0, 0.2944], ["Ga", "4i", 0.3414, 0, 0.1853], ["O", "4i", 0.1629, 0, 0.6093], ["O", "4i", 0.1737, 0, 0.0644], ["O", "4i", 0.4961, 0, 0.757]], "relaxed_in": "PBE0", "starting_structure": "a measured one from the Crystallography Open Database", "before_relaxation": {"space_group": "C2/m", "cell": {"a": 12.214, "b": 3.037, "c": 5.798, "beta": 103.83}, "sites": [["Ga", "4i", 0.0905, 0, 0.2946], ["Ga", "4i", 0.3413, 0, 0.186], ["O", "4i", 0.1645, 0, 0.6098], ["O", "4i", 0.1733, 0, 0.0632], ["O", "4i", 0.4959, 0, 0.7566]]}}, "values": {"volume_Å3_per_atom": 10.52, "density_g_per_cm3": 5.92, "formation_energy_eV_per_atom": -1.973, "band_gap_eV": 4.9, "least_direct_gap_eV": 4.9, "magnetic_order": "none"}, "measured": ["Measured at 273 K: a = 12.214 Å, b = 3.037 Å, c = 5.798 Å and β = 103.83° (Åhman et al., Acta Crystallographica C, 1996; COD 2004987). The relaxed volume is 0.8% larger. In the measured cell, the relaxed fractional coordinates put every atom within 0.02 Å of its measured place."], "notes_on_the_results": {"notes": ["Relaxed Ga₂O₃: space group C2/m, 10 atoms in the primitive cell, 10.52 Å³ per atom, 5.92 g/cm³", "Neighbours: Ga1 has 4 O (1 at 1.83, 2 at 1.84 and 1 at 1.87 Å) [GaO₄ tetrahedron, angles 106 to 120°]. Ga2 has 6 O (3 at 1.94, 1 at 2.01 and 2 at 2.08 Å) [GaO₆ octahedron, angles 81 to 103°]. O1 has 3 Ga (1 at 1.83 and 2 at 1.94 Å). O2 has 4 Ga (1 at 1.87, 1 at 2.01 and 2 at 2.08 Å). O3 has 3 Ga (2 at 1.84 and 1 at 1.94 Å). The shortest Ga–Ga distance is 3.04 Å.", "Formation energy: −1.973 eV per atom, from α-Ga (space group Cmce) and O₂ molecules.", "Magnetism: no moments.", "r²SCAN had relaxed the crystal to 10.50 Å³ per atom.", "Band gap (PBE0): 4.90 eV, direct, at Γ. On this structure r²SCAN's gap is 3.02 eV, from a point near k = (0.99, 0.09, −0.49) to Γ, and its least direct gap is 3.04 eV. Here k is in the reciprocal axes of the conventional cell."]}, "run_times": {"this_calculation": ["r²SCAN single point, 4 runs (10 atoms): from 2 s (36 k-points) to 13 s (96 k-points, spin-polarised) on 4 vCPUs (Intel Xeon), summing to 35 s.", "r²SCAN relaxation (10 atoms, 96 k-points, 6 steps): 18 s on 4 vCPUs (Intel Xeon).", "PBE0 relaxation (10 atoms, 36 k-points, 5 steps): 47 s on 16 vCPUs (Intel Xeon).", "r²SCAN single point with band energies, 3 runs (10 atoms, 96 k-points): from 6 s (bands at 15 k-points) to 16 s (bands at 34 k-points) on 4 vCPUs (Intel Xeon), summing to 33 s.", "PBE0 single point with band energies (10 atoms, 72 k-points, bands at 2 k-points): 38 s on 16 vCPUs (Intel Xeon).", "Together these used 28 vCPU-minutes."]}}